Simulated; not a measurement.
{"formula": "LiLaOTe", "space_group": "P4/nmm", "property": "electric field gradients and quadrupole couplings", "method": {"name": "r²SCAN", "program": "dft", "known_error": "In our tests on 74 crystals, 83 quadrupole couplings of various elements lay typically 10% from the measured ones, and within 25% four times in five, though small ones can be far off."}, "notes": ["The gradients are for atoms at rest. Vzz is the tensor's principal value of largest size. A coupling is the size of eQVzz/h, for the isotope's tabulated quadrupole moment Q (Stone, IAEA, INDC(NDS)-0833, 2021).", "Spin–orbit coupling is left out, which can move the gradients at and beside Te. In our tests it moved some heavy elements' by next to nothing, and Bi's in Bi₂Se₃ by over half.", "The remaining notes are on the crystal's structure and ground state.", "The gap in r²SCAN is typically 20 to 30% too narrow, by our tests.", "With spin–orbit coupling a gap in r²SCAN is usually too narrow, so it needn't be nearer the real one than the gap without."], "structure": {"origin_choice": 2, "cell": {"a": 4.231, "c": 9.688}, "sites": [["Li", "2a", 0.75, 0.25, 0], ["La", "2c", 0.25, 0.25, 0.381], ["O", "2b", 0.75, 0.25, 0.5], ["Te", "2c", 0.25, 0.25, 0.8188]], "relaxed_in": "r²SCAN", "starting_structure": "a calculated one from the Alexandria database"}, "values": {"sites": {"Li": {"Vzz_1e21_V_per_m2": -0.039, "asymmetry": 0.0, "isotope": "7Li", "quadrupole_coupling_size_MHz": 0.038, "highest_NQR_line_MHz": 0.019}, "La": {"Vzz_1e21_V_per_m2": 12.3, "asymmetry": 0.0, "Vzz_axis": "along c", "isotope": "139La", "quadrupole_coupling_size_MHz": 61.0, "highest_NQR_line_MHz": 13.1}, "O": {"Vzz_1e21_V_per_m2": 0.092, "asymmetry": 0.0, "isotope": "17O", "quadrupole_coupling_size_MHz": 0.057, "highest_NQR_line_MHz": 0.017}, "Te": {"Vzz_1e21_V_per_m2": 2.33, "asymmetry": 0.0}}}, "ground_state": {"method": "r²SCAN", "program": "dft", "energy_above_hull_meV_per_atom": 0, "magnetic_order": "none"}, "run_times": {"this_property": ["r²SCAN single point with electric field gradients (8 atoms, 256 k-points): 13 s on 4 vCPUs (Intel Xeon)."]}}